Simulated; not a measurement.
{"formula": "Na5MnO4", "space_group": "Pmn2_1", "property": "surface energy and band edges", "of": {"face": "(1 1 0)", "termination": "Na, with Na at 0.08 Å and O at 0.33 Å beneath it as cut"}, "method": {"name": "r²SCAN+U (U = 1.7 eV on Mn) on a slab, with HSE06 for the band edges that are marked so", "program": "dft", "known_error": "Magnets with a gap are untested, and on ten faces of other crystals ionisation energies were on average 0.8 eV too low in r²SCAN and 0.4 eV off in HSE06, and up to 1.7 and 1.1 too low. No slab in those tests had a U."}, "notes": ["The slab was started in the crystal's magnetic order, and no other was tried at the face.", "The band edges are the crystal's own, and leave out the face's states in the gap.", "The moments are sizes, for each element's outermost atoms, however deep those lie. Each is within a sphere whose radius is about 0.4 of its atom's shortest bond, so a change in that bond at the face changes the value by that alone.", "The cut breaks 21.2 Na–O (2.28 to 2.72 Å) bonds per nm², for the two new faces together.", "In the slab's middle, the orbitals that have a U started from the crystal's own filling. Near its faces they went on from a thinner slab's, which had started from that too. The free atoms were slightly shaken. The outer ions' other fillings weren't searched, and one may lie lower.", "The slab is bare and stoichiometric. A learned potential (PET-OMat) chose its cut and starting positions, from which r²SCAN+U relaxed it, with its middle held. A reconstruction may have been missed.", "The remaining notes are on the crystal's structure and ground state.", "In our tests on oxides, the gap in r²SCAN with a U missed measured ones by 0.5 eV on average, and was about as often too wide as too narrow.", "r²SCAN+U can choose the wrong magnetic order, or give one to a crystal that really has none."], "caution": "Some of these results are doubtful; see the notes after them.", "structure": {"cell": {"a": 7.74, "b": 5.981, "c": 5.775}, "sites": [["Na", "2a", 0, 0.1779, 0], ["Na", "4b", 0.1781, 0.5715, 0.3024], ["Na", "4b", 0.1988, 0.1063, 0.4922], ["Mn", "2a", 0, 0.6728, 0.7441], ["O", "2a", 0, 0.3744, 0.6226], ["O", "2a", 0, 0.7865, 0.0504], ["O", "4b", 0.2253, 0.7567, 0.6446]], "relaxed_in": "r²SCAN+U (U = 1.7 eV on Mn)", "starting_structure": "a calculated one from the Materials Project", "slab": {"atoms": 200, "thickness_A": 23.7, "surface_cell": {"a": 5.78, "b": 19.56, "gamma": 90.0}}}, "values": {"surface_energy_J_per_m2": 0.85, "ionisation_energy_eV": 1.89, "electron_affinity_eV": 0.01, "ionisation_energy_hse06_eV": 2.36, "electron_affinity_hse06_eV": -0.68, "gap_at_face_eV": 0.73, "empty_surface_states_below_conduction_bottom_eV": 1.15, "tensile_surface_stress_averaged_over_directions_N_per_m": 0.2, "outer_atoms_move_out_from_slab_middle_A": {"Na": 0.5}, "moment_within_spheres_of_topmost_atoms_μB": {"Mn": 3.16}, "their_moment_within_spheres_in_the_crystal_μB": {"Mn": 3.18}}, "ground_state": {"method": "r²SCAN+U", "program": "dft", "energy_above_hull_meV_per_atom": 21, "magnetic_order": "antiferromagnetic"}, "notes_on_the_results": {"notes": ["Relaxing moves Na atoms by up to 1.2 Å, so the values are of a face that has rearranged, and may no longer end as it was cut.", "The lowest of the face's empty states lies only 1.16 eV under the vacuum level, and so may reach well outside the face.", "In HSE06 the crystal and the slab may have their open shells in different states, so its band edges are less sure."]}, "run_times": {"this_property": ["The learned potential PET-OMat, first guess at the structure, which DFT may not use (40 atoms): 9 s on 4 vCPUs (AMD EPYC).", "The learned potential PET-OMat, screening and relaxations of candidate slabs, 5 runs: from 9 s (at most 96 atoms) to 12 min (at most 200 atoms, 9 faces) on 16 vCPUs, summing to 22 min.", "r²SCAN+U relaxation in a fixed cell, 9 runs (spin-polarised): from 51 s (40 atoms, 9 k-points, cell with vacuum, 5 steps) to 3.7 min (120 atoms, 6 k-points, cell with vacuum, 6 steps) on 16 vCPUs (AMD EPYC), summing to 19 min.", "r²SCAN+U relaxation in a fixed cell (200 atoms, 8 k-points, spin-polarised, cell with vacuum, 8 steps): 15 min on 32 vCPUs (AMD EPYC).", "r²SCAN+U single point, 14 runs (spin-polarised): from 15 s (40 atoms, 6 k-points, cell with vacuum) to 10 min (200 atoms, 10 k-points, cell with vacuum) on 16 vCPUs (AMD EPYC), summing to 27 min.", "r²SCAN+U single point with band energies, 4 runs (spin-polarised): from 18 s (40 atoms, 18 k-points, bands at 1 k-point) to 20 min (200 atoms, 10 k-points, bands at 14 k-points, cell with vacuum) on 16 vCPUs (AMD EPYC), summing to 32 min.", "HSE06 single point with band energies (40 atoms, 18 k-points, bands at 2 k-points, spin-polarised): 59 s on 32 vCPUs (AMD EPYC).", "HSE06 single point (40 atoms, 6 k-points, spin-polarised, cell with vacuum): 23 min on 16 vCPUs (AMD EPYC).", "HSE06 single point, 2 runs (spin-polarised, cell with vacuum): 81 min (80 atoms, 6 k-points) and 3.8 h (120 atoms, 3 k-points) on 32 vCPUs.", "Together these used 205 vCPU-hours.", "These runs were for 3 cuts of its faces together."]}}